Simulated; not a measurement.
{"formula": "HgZn(SCN)4", "space_group": "I-4", "property": "Bader charges", "method": {"name": "r²SCAN, with Bader's analysis of the density", "program": "our DFT code", "known_error": "In our tests on over 100 crystals, our DFT code's and VASP's mean charges of an element differed by 0.01 e in the median, and by about 0.3 e at most, in perchlorates, where our DFT code's match a calculation with all the electrons."}, "notes": ["A Bader charge is not an oxidation state: in a salt it's usually smaller, and in an alloy it also counts how the atoms share the space.", "Our own script averages the atoms' charges, and gives any maximum of the density on a bond between two like atoms of a non-metal or metalloid to those atoms.", "The values leave out spin–orbit coupling.", "The remaining notes are on the crystal's structure and ground state.", "The gap in r²SCAN is typically 20 to 30% too narrow, by our tests."], "structure": {"cell": {"a": 11.131, "c": 4.587}, "sites": [["Hg", "2a", 0, 0, 0], ["Zn", "2c", 0, 0.5, 0.25], ["C", "8g", 0.0743, 0.2763, 0.8867], ["N", "8g", 0.0447, 0.3617, 0.0146], ["S", "8g", 0.1185, 0.1586, 0.7016]], "relaxed_in": "r²SCAN", "starting_structure": "a measured one from the Crystallography Open Database"}, "values": {"mean_charges_e": {"Hg": 0.64, "Zn": 1.4, "C": 0.61, "N": -1.41, "S": 0.29}, "mean_basin_volumes_Å3": {"Hg": 24.1, "Zn": 11.2, "C": 11.5, "N": 20.5, "S": 29.6}}, "ground_state": {"method": "r²SCAN", "program": "our DFT code", "energy_above_hull_meV_per_atom": 274, "magnetic_order": "none"}, "run_times": {"this_property": ["Our DFT code, r²SCAN single point with Bader charges (14 atoms, 160 k-points): 29 s on 4 vCPUs (AMD EPYC)."]}}